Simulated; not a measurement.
{"formula": "MnTiO4", "space_group": "I-4m2", "property": "magnetic ordering temperature, exchange couplings and magnons", "method": {"name": "r²SCAN+U (U = 1.7 eV on Mn and 1.4 eV on Ti) fit to collinear orders' energies, with a classical Monte Carlo", "program": "The DFT code and UppASD 6.0.2", "known_error": "On oxides and fluorides with a U it was mostly too low, and came within a quarter of the measured ordering temperature for 7 of 9 in our first test but only 1 of 11 in a second, where it gave 0.1 to 2 times the measured one, and it was far too high for a ferromagnetic iodide."}, "notes": ["The couplings are from the energies of collinear orders, with the relaxed crystal held. 16 runs were made, in cells of up to 24 atoms. The k-meshes have 64 to 144 points.", "The Curie–Weiss temperature is much rougher than an ordering temperature, and can have the wrong sign where couplings compete.", "A coupling's neighbours are the number of such pairs that an atom of its first site has, on average.", "With the same couplings, quantum spins S would have mean-field and Curie–Weiss temperatures (S + 1)/S times as large as these classical ones.", "With a U the couplings and magnons may still be too strong. Classical spins order too low, which can hide that in the temperature.", "The remaining notes are on the crystal's structure and ground state.", "In our tests on oxides, the gap in r²SCAN with a U missed measured ones by 0.5 eV on average, and was about as often too wide as too narrow.", "r²SCAN+U can choose the wrong magnetic order, or give one to a crystal that really has none."], "structure": {"cell": {"a": 3.741, "c": 9.356}, "sites": [["Mn", "2a", 0, 0, 0], ["Ti", "2c", 0, 0.5, 0.25], ["O", "4e", 0, 0, 0.2013], ["O", "4f", 0, 0.5, 0.038]], "relaxed_in": "r²SCAN+U (U = 1.7 eV on Mn and 1.4 eV on Ti)", "starting_structure": "a calculated one from the Alexandria database"}, "values": {"curie_temperature_K": 101, "mean_field_temperature_K": 174, "curie_weiss_temperature_K": 174, "model_keeps_the_order": true, "magnon_bandwidth_meV": 61, "spin_wave_stiffness_meV_Å2": 47, "exchange_stiffness_pJ_per_m": 0.87, "mean_spins_with_what_they_induce_μB": {"Mn": 3.0}, "chief_couplings": [{"pair": "Mn–Mn", "distance_Å": 3.74, "neighbours": 4, "J_meV": 11.3}, {"pair": "Mn–Mn", "distance_Å": 5.29, "neighbours": 4, "J_meV": -0.7}, {"pair": "Mn–Mn", "distance_Å": 5.37, "neighbours": 8, "J_meV": 0.19}, {"pair": "Mn–Mn", "distance_Å": 7.48, "neighbours": 4, "J_meV": 0.35}, {"pair": "Mn–Mn", "distance_Å": 7.54, "neighbours": 16, "J_meV": -0.01}]}, "ground_state": {"method": "r²SCAN+U", "program": "dft", "energy_above_hull_meV_per_atom": 58, "magnetic_order": "ferromagnetic"}, "notes_on_the_results": {"notes": ["They are fitted to E = −Σ J e·e over pairs of unit vectors, so a positive J favours parallel spins. There are 5 couplings, out to 7.5 Å, which take in those of longer bonds. The fit misses the energies by 0.04 meV per spin, where those energies span 46 meV per spin.", "All of one atom's couplings add up to: Mn +45.1 meV.", "In the model this order is stable against every small turn, so no spiral, canting or other order lies lower.", "The magnons are from linear spin-wave theory without anisotropy. Their stiffness is the geometric mean of three principal values that run from 9.4 to 110 meV Å².", "The remaining notes are on the crystal's structure and ground state.", "Another structure of this formula, one from Alexandria in space group P2_1/c, lies 39 meV per atom below the crystal."]}, "run_times": {"this_property": ["r²SCAN+U single point, 6 runs (12 atoms, spin-polarised): from 14 s (128 k-points) to 37 s (144 k-points) on 4 vCPUs (Intel Xeon), summing to 2.5 min.", "r²SCAN+U single point, 10 runs (24 atoms, spin-polarised): from 8 s (81 k-points) to 43 s (80 k-points) on 16 vCPUs, summing to 3.2 min.", "UppASD, classical Heisenberg Monte Carlo temperature scan with the model's ground state and spin waves (1 spin and 18 couplings per cell, supercells of some thousands of spins): 15 s on 16 vCPUs (Intel Xeon).", "Together these used 66 vCPU-minutes."]}}